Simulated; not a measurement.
{"formula": "CsLi3I4", "space_group": "Pm", "property": "electric field gradients and quadrupole couplings", "method": {"name": "r²SCAN+rVV10", "program": "dft", "known_error": "In our tests on 74 crystals, 83 quadrupole couplings of various elements lay typically 10% from the measured ones, and within 25% four times in five, though small ones can be far off."}, "notes": ["The gradients are for atoms at rest. Vzz is the tensor's principal value of largest size. A coupling is the size of eQVzz/h, for the isotope's tabulated quadrupole moment Q (Stone, IAEA, INDC(NDS)-0833, 2021). A site's number counts its element's sites in the structure's order.", "Spin–orbit coupling is left out, which can move the gradients at and beside I. In our tests it moved some heavy elements' by next to nothing, and Bi's in Bi₂Se₃ by over half.", "The remaining notes are on the crystal's structure and ground state.", "The gap of a halide in r²SCAN+rVV10 is typically 25 to 35% too narrow, by our tests.", "With spin–orbit coupling a gap in r²SCAN+rVV10 is usually too narrow, so it needn't be nearer the real one than the gap without."], "caution": "Some of these results are doubtful; see the notes after them.", "structure": {"cell": {"a": 10.837, "b": 4.605, "c": 11.513, "beta": 92.66}, "sites": [["Cs", "1a", 0, 0, 0], ["Cs", "1a", 0.4378, 0, 0.1534], ["Li", "1a", 0.1116, 0, 0.3666], ["Li", "1a", 0.4906, 0, 0.536], ["Li", "1a", 0.848, 0, 0.6391], ["Li", "1b", 0.2022, 0.5, 0.6948], ["Li", "1b", 0.5673, 0.5, 0.8634], ["Li", "1b", 0.7562, 0.5, 0.3114], ["I", "1a", 0.2443, 0, 0.5728], ["I", "1a", 0.6221, 0, 0.7436], ["I", "1a", 0.8631, 0, 0.3994], ["I", "1b", 0.1547, 0.5, 0.2388], ["I", "1b", 0.3188, 0.5, 0.9086], ["I", "1b", 0.5308, 0.5, 0.4116], ["I", "1b", 0.7172, 0.5, 0.0717], ["I", "1b", 0.9537, 0.5, 0.7321]], "relaxed_in": "r²SCAN+rVV10", "starting_structure": "a calculated one from the Materials Project"}, "values": {"sites": {"Cs1": {"Vzz_1e21_V_per_m2": -1.83, "asymmetry": 0.6, "isotope": "133Cs", "quadrupole_coupling_size_MHz": 0.152, "highest_NQR_line_MHz": 0.031}, "Cs2": {"Vzz_1e21_V_per_m2": -2.12, "asymmetry": 0.0, "isotope": "133Cs", "quadrupole_coupling_size_MHz": 0.176, "highest_NQR_line_MHz": 0.038}, "Li1": {"Vzz_1e21_V_per_m2": 0.025, "asymmetry": 0.16, "isotope": "7Li", "quadrupole_coupling_size_MHz": 0.024, "highest_NQR_line_MHz": 0.012}, "Li2": {"Vzz_1e21_V_per_m2": 0.012, "asymmetry": 0.86, "isotope": "7Li", "quadrupole_coupling_size_MHz": 0.012, "highest_NQR_line_MHz": 0.007}, "Li3": {"Vzz_1e21_V_per_m2": 0.038, "asymmetry": 0.33, "isotope": "7Li", "quadrupole_coupling_size_MHz": 0.037, "highest_NQR_line_MHz": 0.019}, "Li4": {"Vzz_1e21_V_per_m2": 0.022, "asymmetry": 0.88, "isotope": "7Li", "quadrupole_coupling_size_MHz": 0.021, "highest_NQR_line_MHz": 0.012}, "Li5": {"Vzz_1e21_V_per_m2": 0.026, "asymmetry": 0.72, "isotope": "7Li", "quadrupole_coupling_size_MHz": 0.025, "highest_NQR_line_MHz": 0.014}, "Li6": {"Vzz_1e21_V_per_m2": 0.015, "asymmetry": 0.57, "isotope": "7Li", "quadrupole_coupling_size_MHz": 0.015, "highest_NQR_line_MHz": 0.008}, "I1": {"Vzz_1e21_V_per_m2": -2.01, "asymmetry": 0.07, "Vzz_axis": "at 24° to its shortest bond (to Li)", "isotope": "127I", "quadrupole_coupling_size_MHz": 33.5, "highest_NQR_line_MHz": 10.0}, "I2": {"Vzz_1e21_V_per_m2": -4.95, "asymmetry": 0.94, "Vzz_axis": "at 42° to its shortest bond (to Li)", "isotope": "127I", "quadrupole_coupling_size_MHz": 82.3, "highest_NQR_line_MHz": 22.0}, "I3": {"Vzz_1e21_V_per_m2": 2.6, "asymmetry": 0.64, "Vzz_axis": "at 88° to its shortest bond (to Li)", "isotope": "127I", "quadrupole_coupling_size_MHz": 43.3, "highest_NQR_line_MHz": 12.2}, "I4": {"Vzz_1e21_V_per_m2": 11.7, "asymmetry": 0.31, "Vzz_axis": "along b", "isotope": "127I", "quadrupole_coupling_size_MHz": 194, "highest_NQR_line_MHz": 57.3}, "I5": {"Vzz_1e21_V_per_m2": -10.3, "asymmetry": 0.96, "Vzz_axis": "along b", "isotope": "127I", "quadrupole_coupling_size_MHz": 172, "highest_NQR_line_MHz": 45.7}, "I6": {"Vzz_1e21_V_per_m2": -10.1, "asymmetry": 0.35, "Vzz_axis": "at 57° to its shortest bond (to Li)", "isotope": "127I", "quadrupole_coupling_size_MHz": 168, "highest_NQR_line_MHz": 49.2}, "I7": {"Vzz_1e21_V_per_m2": 11.6, "asymmetry": 0.89, "Vzz_axis": "towards a neighbouring Li", "isotope": "127I", "quadrupole_coupling_size_MHz": 194, "highest_NQR_line_MHz": 52.1}, "I8": {"Vzz_1e21_V_per_m2": -7.07, "asymmetry": 0.77, "Vzz_axis": "at 49° to its shortest bond (to Li)", "isotope": "127I", "quadrupole_coupling_size_MHz": 118, "highest_NQR_line_MHz": 32.3}}}, "ground_state": {"method": "r²SCAN+rVV10", "program": "dft", "energy_above_hull_meV_per_atom": 6, "magnetic_order": "none"}, "notes_on_the_results": {"notes": ["By Löwdin's projections, I4's p orbital along the axis of Vzz holds 1.82 electrons, and the two across it 1.86 each on average; I5's p orbital along the axis of Vzz holds 1.88 electrons, and the two across it 1.84 each on average; I7's p orbital along the axis of Vzz holds 1.85 electrons, and the two across it 1.85 each on average. These counts move charge from anions to cations, so they compare only between sites with like neighbours, and to about 0.03 electron. In our tests an imbalance of under 0.2 electron followed the gradient poorly.", "Where the asymmetry is near 1, Vzz's sign and axis say little.", "The remaining notes are on the crystal's structure and ground state.", "An estimate puts this formula's other structure higher. It rests on a stored DFT result in the DFT code's r²SCAN, shifted by a fit to the scale of the DFT code's r²SCAN+rVV10. Only the shift depends on a structure that a learned potential relaxed."]}, "run_times": {"this_property": ["r²SCAN+rVV10 single point with electric field gradients (16 atoms, 72 k-points): 19 s on 16 vCPUs (Intel Xeon).", "r²SCAN+rVV10 single point (16 atoms, 72 k-points): 34 s on 16 vCPUs (Intel Xeon).", "Together these used 14 vCPU-minutes."]}}